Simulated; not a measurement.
{"material": "amorphous SiO₂/largely crystalline HfO₂ with an oxide layer of 75% Ga and 25% Tl", "family": "dipole layers between amorphous silica and largely crystalline hafnia", "design": {"dopant": "Tl", "codopant": "Ga", "share": 75}, "added_cations_1e14_per_cm2": {"Ga": 5.44, "Tl": 1.81}, "method": "Learned potentials made this structure. NEP89 quenched the two films, and PET-MAD relaxed them, and then, with every mass set to 25 u, melted the middle of the stack at 5000 K, held it at 3200 K for 4.5 ps, cooled it to 1400 K in 9 ps and then to 100 K, and relaxed it. r²SCAN at 500 eV (PAW, Γ point, dipole correction) then relaxed it for up to 12 steps, towards 0.12 eV/Å. Atoms tagged 0 stayed where the potentials put them, and those tagged 2 moved as one body. The undoped stacks' and crystalline oxides' values were calculated beforehand in the DFT code, with the same PAW files. A threshold shift is the vacuum step of a blank, which is the same stack with a layer of HfO₂, less this stack's.", "check_against_measurements": "This method missed its check: for six elements, differences between mean shifts were 0.32 V off, where 0.25 was allowed and predicting no change gives 0.44. That supports a large change's direction, and not its size. The other quantities are unchecked. No measured shift was compared for Ga. No measured shift was compared for Tl.", "limits": "There is no silicon channel, gate metal or fixed charge, and the layer was put at the interface by hand. The potentials have no explicit long-range electrostatics. PET-MAD's energies favour large dipoles more than r²SCAN's do, so it probably exaggerates differences between layers. The slab's free faces can set its gap. The melt's height is fixed by an assumed volume for each oxide, which the added thickness mostly repeats.", "note": "This is one small glass. Its step scatters from glass to glass by 0.6 to 1.2 V, depending on the layer, so only the mean of many is a prediction. A state's shares are as the DFT code divides it among the atoms, and another division would give other shares.", "zero_of_the_shifts": "The blank only adds HfO₂ to HfO₂, which should shift nothing, yet its vacuum step lies 0.26 ± 0.05 V from that of the stack with no layer, for an unknown cause. So the zero of these shifts is unsure by about that much, and those from the blank were mostly more negative than the measured ones.", "threshold_shift_of_all_cells_V": {"mean": -0.435, "standard_error": 0.077, "cells": 125, "mean_from_the_stack_with_no_layer": -0.174}, "r2SCAN": {"vacuum_step_hafnia_less_silica_eV": -0.424, "slab_gap_eV": 3.514, "highest_filled_state_shares": {"Si": 0.0, "O": 0.94, "Hf": 0.06, "Ga": 0.0, "Tl": 0.0}, "lowest_empty_state_shares": {"Si": 0.04, "O": 0.55, "Hf": 0.04, "Ga": 0.3, "Tl": 0.07}, "threshold_shift_V": -1.441, "largest_force_left_eV_per_angstrom": 0.097, "dopants": {"Ga": {"effective_coordination_number": 4.04, "oxygen_bond_angstrom": 1.876, "share_of_its_oxygens_on_Si": 0.5, "share_of_its_oxygens_on_Hf": 0.44}, "Tl": {"effective_coordination_number": 3.75, "oxygen_bond_angstrom": 2.757, "share_of_its_oxygens_on_Si": 0.89, "share_of_its_oxygens_on_Hf": 0.0}}, "Si_O_Si_bridges": 42, "oxygens_on_one_Si": 12, "O_O_bonds": 0}, "structure_from_the_learned_potentials": {"cell_angstrom": [10.5, 10.5, 29.0], "elements": "Si O O O O Si O Si O O O O O O O O Si O O O O Si Si O Si Si Si Si O O O O O O O O O Si O O O Si Si O O O Si O Si Si Si Si O O Si O O O O O O O Si Si O O Si Si O Si O O O O O O O Hf O O O O O O Hf Hf Hf Hf Hf Hf Hf O O Hf Hf Hf Hf Hf Hf Hf Hf Hf Hf O O O O O Hf O O O Hf O O Hf O O O O O O O O O O O O O Hf O O Hf O O O O O Hf O O O O O Ga O O Ga O O Ga O Ga Tl O O Tl Ga Ga O O O", "tags": "000001100110010111111111100010001000000110111110011101001001010011111110221112121112121112222121111112212212211121221112221222122211222211122112111111111111111111", "positions_angstrom": [[9.438, 1.567, 7.464], [3.667, 6.087, 7.624], [10.252, 8.343, 5.844], [7.912, 2.169, 7.617], [0.241, 3.894, 8.745], [0.303, 9.204, 11.85], [5.005, 3.479, 14.198], [0.986, 3.529, 7.372], [6.335, 0.138, 7.379], [6.936, 5.509, 11.26], [6.068, 10.231, 10.989], [3.45, 8.221, 9.147], [4.907, 9.695, 5.487], [1.154, 2.171, 10.877], [9.073, 8.654, 8.343], [0.166, 6.565, 15.127], [0.314, 8.159, 14.907], [5.754, 2.121, 12.05], [1.194, 5.484, 10.536], [5.607, 7.96, 15.559], [1.037, 4.237, 13.333], [6.435, 6.9, 10.695], [6.28, 2.812, 13.456], [0.098, 8.605, 13.33], [10.329, 5.029, 9.846], [6.342, 1.71, 7.734], [2.511, 9.424, 8.557], [1.383, 8.343, 6.047], [1.885, 9.588, 11.868], [2.467, 2.821, 7.494], [5.47, 8.047, 7.427], [5.261, 2.635, 6.918], [7.536, 3.708, 12.892], [9.355, 0.16, 6.684], [1.267, 4.969, 6.698], [10.402, 2.577, 6.608], [9.43, 6.233, 9.084], [3.481, 10.419, 5.899], [10.253, 1.352, 8.858], [1.679, 10.376, 9.528], [5.436, 6.457, 9.495], [2.72, 5.62, 6.377], [5.875, 9.466, 15.045], [9.27, 4.278, 10.882], [5.84, 1.807, 9.327], [5.531, 7.733, 11.736], [3.025, 0.21, 12.168], [7.583, 8.795, 6.098], [6.082, 9.27, 6.563], [5.401, 1.207, 10.775], [5.61, 9.27, 12.219], [9.165, 7.721, 9.636], [2.229, 6.995, 5.613], [10.146, 0.106, 11.289], [9.071, 9.065, 6.755], [2.196, 9.582, 5.328], [2.429, 1.372, 13.183], [1.453, 8.596, 7.653], [3.56, 4.339, 5.711], [7.693, 7.827, 10.308], [3.37, 10.364, 7.539], [10.31, 8.131, 10.732], [4.518, 7.212, 8.436], [3.714, 2.834, 6.398], [7.146, 1.829, 14.432], [8.998, 5.85, 12.97], [8.562, 9.894, 16.44], [8.21, 4.851, 11.998], [4.149, 9.721, 12.734], [0.541, 0.867, 10.134], [3.758, 0.969, 10.895], [3.457, 1.497, 5.468], [0.42, 9.745, 21.645], [3.924, 1.971, 21.853], [9.611, 8.974, 15.625], [7.446, 3.224, 17.762], [1.949, 0.432, 19.112], [7.423, 0.498, 23.234], [5.445, 3.454, 19.997], [7.419, 9.744, 21.647], [4.128, 0.902, 17.998], [5.718, 8.67, 19.738], [2.241, 3.244, 19.88], [5.671, 6.905, 23.665], [9.167, 7.134, 18.495], [3.922, 0.497, 23.232], [9.119, 1.993, 18.38], [7.373, 9.874, 19.585], [2.362, 7.028, 17.624], [2.171, 8.336, 22.129], [9.172, 3.089, 22.149], [9.17, 4.463, 23.618], [2.172, 1.648, 23.669], [7.913, 4.756, 16.729], [5.671, 8.335, 22.129], [0.555, 9.56, 19.567], [2.357, 2.111, 17.921], [5.689, 2.075, 18.592], [5.388, 6.722, 17.033], [3.783, 4.614, 19.557], [3.974, 9.864, 19.474], [7.42, 5.755, 23.244], [3.92, 5.756, 23.243], [4.516, 10.309, 15.267], [9.17, 6.904, 23.664], [5.67, 9.71, 23.596], [8.321, 9.068, 17.819], [2.169, 4.463, 23.618], [5.672, 3.087, 22.15], [3.594, 8.694, 17.622], [7.342, 6.539, 17.646], [0.513, 8.005, 18.108], [0.421, 5.754, 23.242], [4.081, 3.478, 17.828], [3.919, 4.495, 21.664], [0.422, 0.498, 23.232], [5.581, 0.652, 20.019], [9.072, 3.935, 15.249], [9.089, 8.546, 20.056], [0.42, 4.496, 21.663], [5.671, 4.463, 23.618], [7.422, 4.497, 21.663], [2.322, 8.545, 20.025], [0.421, 1.974, 21.854], [9.174, 9.708, 23.597], [2.17, 6.904, 23.663], [2.581, 3.072, 15.88], [3.921, 7.219, 21.848], [0.42, 7.218, 21.846], [9.171, 8.334, 22.13], [1.867, 0.633, 16.359], [9.255, 3.159, 19.989], [2.173, 3.087, 22.149], [9.172, 1.647, 23.671], [7.421, 7.218, 21.846], [7.423, 1.973, 21.855], [9.547, 0.434, 19.45], [5.897, 4.978, 16.216], [0.192, 4.511, 19.474], [5.674, 1.648, 23.672], [2.172, 9.71, 23.598], [4.256, 6.381, 18.689], [9.559, 6.019, 20.011], [3.916, 9.744, 21.644], [4.149, 4.151, 15.776], [7.312, 0.902, 18.297], [6.501, 9.409, 13.534], [0.839, 2.619, 12.581], [3.461, 5.952, 16.245], [7.1, 10.083, 15.857], [10.143, 5.104, 14.18], [9.646, 5.271, 17.651], [8.878, 2.074, 14.896], [2.334, 6.374, 12.508], [1.886, 5.55, 18.854], [0.432, 2.82, 17.935], [3.14, 3.97, 10.168], [3.052, 9.731, 16.147], [1.775, 1.749, 14.922], [1.806, 8.429, 15.555], [9.196, 0.946, 16.413], [0.031, 1.768, 14.059]]}, "structure_after_r2SCAN": {"cell_angstrom": [10.5, 10.5, 29.0], "elements": "Si O O O O Si O Si O O O O O O O O Si O O O O Si Si O Si Si Si Si O O O O O O O O O Si O O O Si Si O O O Si O Si Si Si Si O O Si O O O O O O O Si Si O O Si Si O Si O O O O O O O Hf O O O O O O Hf Hf Hf Hf Hf Hf Hf O O Hf Hf Hf Hf Hf Hf Hf Hf Hf Hf O O O O O Hf O O O Hf O O Hf O O O O O O O O O O O O O Hf O O Hf O O O O O Hf O O O O O Ga O O Ga O O Ga O Ga Tl O O Tl Ga Ga O O O", "tags": "000001100110010111111111100010001000000110111110011101001001010011111110221112121112121112222121111112212212211121221112221222122211222211122112111111111111111111", "positions_angstrom": [[9.438, 1.567, 7.464], [3.667, 6.087, 7.624], [10.252, 8.343, 5.844], [7.912, 2.169, 7.617], [0.241, 3.894, 8.745], [0.462, 9.163, 11.781], [5.378, 3.252, 14.36], [0.986, 3.529, 7.372], [6.335, 0.138, 7.379], [6.974, 5.471, 11.328], [6.24, 10.159, 10.989], [3.45, 8.221, 9.147], [4.907, 9.695, 5.487], [1.246, 2.151, 10.895], [9.073, 8.654, 8.343], [0.625, 6.425, 14.909], [0.811, 8.013, 14.701], [5.916, 1.988, 12.1], [1.227, 5.536, 10.485], [6.297, 7.598, 15.616], [1.268, 4.142, 13.229], [6.476, 6.831, 10.679], [6.571, 2.617, 13.486], [0.257, 8.467, 13.204], [10.356, 5.05, 9.839], [6.342, 1.71, 7.734], [2.511, 9.424, 8.557], [1.383, 8.343, 6.047], [2.059, 9.543, 11.824], [2.467, 2.821, 7.494], [5.47, 8.047, 7.427], [5.261, 2.635, 6.918], [7.711, 3.588, 12.859], [9.355, 0.16, 6.684], [1.267, 4.969, 6.698], [10.402, 2.577, 6.608], [9.43, 6.233, 9.084], [3.481, 10.419, 5.899], [10.253, 1.352, 8.858], [1.702, 10.394, 9.514], [5.483, 6.43, 9.449], [2.72, 5.62, 6.377], [6.438, 9.089, 15.021], [9.303, 4.288, 10.843], [5.916, 1.781, 9.341], [5.517, 7.679, 11.657], [3.233, 0.11, 12.159], [7.583, 8.795, 6.098], [6.082, 9.27, 6.563], [5.552, 1.129, 10.79], [5.788, 9.174, 12.21], [9.199, 7.72, 9.631], [2.229, 6.995, 5.613], [10.27, 0.088, 11.324], [9.071, 9.065, 6.755], [2.196, 9.582, 5.328], [2.722, 1.288, 13.197], [1.453, 8.596, 7.653], [3.56, 4.339, 5.711], [7.742, 7.774, 10.341], [3.37, 10.364, 7.539], [10.404, 8.162, 10.63], [4.518, 7.212, 8.436], [3.714, 2.834, 6.398], [7.532, 1.604, 14.345], [9.112, 5.762, 13.002], [9.143, 9.61, 16.405], [8.291, 4.806, 12.012], [4.378, 9.7, 12.797], [0.58, 0.891, 10.136], [3.918, 0.864, 10.869], [3.457, 1.497, 5.468], [1.09, 9.174, 21.625], [4.594, 1.4, 21.833], [10.322, 8.826, 15.666], [8.027, 2.794, 17.727], [2.65, -0.092, 19.153], [8.093, -0.072, 23.213], [6.128, 2.909, 20.001], [8.089, 9.174, 21.626], [4.763, 0.478, 18.0], [6.381, 8.18, 19.429], [2.994, 2.631, 19.883], [6.341, 6.335, 23.644], [9.78, 6.715, 18.448], [4.592, -0.074, 23.212], [9.75, 1.592, 18.352], [8.001, 9.392, 19.544], [3.02, 6.629, 18.121], [2.841, 7.765, 22.109], [9.842, 2.518, 22.129], [9.84, 3.892, 23.598], [2.843, 1.078, 23.649], [8.368, 4.418, 16.782], [6.342, 7.765, 22.109], [1.185, 9.114, 19.555], [2.991, 1.67, 17.957], [6.343, 1.612, 18.553], [5.946, 6.523, 17.217], [4.461, 4.085, 19.598], [4.63, 9.444, 19.411], [8.091, 5.184, 23.223], [4.591, 5.185, 23.223], [5.103, 9.92, 15.337], [9.841, 6.334, 23.644], [6.34, 9.139, 23.576], [8.918, 8.689, 17.735], [2.839, 3.892, 23.598], [6.343, 2.516, 22.13], [4.218, 8.274, 17.544], [7.923, 6.196, 17.737], [1.16, 7.574, 18.091], [1.091, 5.184, 23.222], [4.725, 3.042, 17.82], [4.59, 3.924, 21.644], [1.092, -0.072, 23.212], [6.237, 0.133, 19.994], [9.394, 3.746, 15.163], [9.734, 8.101, 20.015], [1.09, 3.926, 21.642], [6.341, 3.893, 23.597], [8.092, 3.926, 21.643], [3.001, 7.937, 19.928], [1.092, 1.403, 21.833], [9.844, 9.137, 23.577], [2.84, 6.334, 23.642], [3.054, 2.732, 15.992], [4.592, 6.648, 21.827], [1.09, 6.648, 21.825], [9.842, 7.763, 22.109], [2.442, 0.24, 16.388], [9.864, 2.684, 20.004], [2.843, 2.517, 22.129], [9.842, 1.077, 23.651], [8.091, 6.647, 21.826], [8.094, 1.402, 21.834], [10.285, -0.01, 19.311], [6.385, 4.734, 16.384], [0.741, 4.084, 19.486], [6.344, 1.077, 23.651], [2.843, 9.139, 23.577], [4.919, 5.925, 18.924], [10.143, 5.599, 20.0], [4.587, 9.173, 21.624], [4.618, 3.894, 15.964], [7.977, 0.463, 18.323], [6.811, 9.087, 13.43], [1.19, 2.452, 12.675], [3.975, 5.666, 16.532], [7.749, 9.754, 15.666], [10.38, 4.994, 14.07], [10.209, 4.856, 17.634], [9.235, 1.849, 14.891], [2.624, 6.298, 12.524], [2.534, 5.015, 19.141], [1.058, 2.423, 17.984], [3.112, 3.995, 10.13], [3.562, 9.28, 16.019], [2.161, 1.454, 15.037], [2.369, 8.37, 14.938], [9.68, 0.707, 16.374], [0.431, 1.584, 14.155]]}, "run_times": ["melt and quench of 2 cells with the learned potential PET-MAD, 64 runs (162 atoms): 3,101 to 7,456 s each on 4 vCPUs (AMD EPYC, Intel Xeon).", "r²SCAN relaxation, 126 runs (162 atoms): 112 to 1,014 s each on 16 vCPUs (AMD EPYC, Intel Xeon).", "HSE06 single point, 4 runs (162 atoms): 435 to 557 s each on 16 vCPUs (AMD EPYC)."]}